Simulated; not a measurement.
{"formula": "CaBi3O(PO4)3", "space_group": "P2_1/m", "property": "spin–orbit splittings at the band edges", "method": {"name": "r²SCAN with spin–orbit coupling", "program": "dft", "known_error": "In our tests on 11 semiconductors with no atom heavier than tellurium, r²SCAN's split-off energies were typically 5% under the measured ones (in Carrier and Wei, arXiv:cond-mat/0403409), while its gaps are usually too narrow, and its spin splittings have had only one test against measurement (Sakano et al., arXiv:1205.3005)."}, "notes": ["The bands, and so the gap, were made self-consistent with spin–orbit coupling, with no atom moved.", "The crystal has an inversion, which with time reversal keeps every level twofold, so no band's spins are split.", "Coordinates of k are in the reciprocal axes of the conventional cell.", "The remaining notes are on the crystal's structure and ground state.", "With spin–orbit coupling a gap in r²SCAN is usually too narrow, so it needn't be nearer the real one than the gap without."], "caution": "The crystal's structure or ground state is in some doubt; see the notes after the results.", "structure": {"cell": {"a": 7.224, "b": 7.052, "c": 11.51, "beta": 97.96}, "sites": [["Ca", "2e", 0.3588, 0.25, 0.8182], ["Bi", "2a", 0, 0, 0], ["Bi", "2e", 0.2754, 0.25, 0.2556], ["Bi", "2e", 0.7582, 0.25, 0.4382], ["P", "2e", 0.266, 0.25, 0.5388], ["P", "2e", 0.6563, 0.25, 0.1137], ["P", "2e", 0.777, 0.25, 0.753], ["O", "2e", 0.0882, 0.25, 0.4465], ["O", "2e", 0.1678, 0.25, 0.0771], ["O", "2e", 0.4367, 0.25, 0.4693], ["O", "2e", 0.5242, 0.25, 0.0015], ["O", "2e", 0.5628, 0.25, 0.2295], ["O", "2e", 0.8415, 0.25, 0.6316], ["O", "2e", 0.9555, 0.25, 0.8482], ["O", "4f", 0.221, 0.5682, 0.8731], ["O", "4f", 0.2724, 0.0751, 0.6193], ["O", "4f", 0.3414, 0.5751, 0.2272]], "relaxed_in": "r²SCAN", "starting_structure": "a calculated one from the Alexandria database"}, "values": {"r²SCAN_gap_without_the_coupling_eV": 2.47, "r²SCAN_gap_with_the_coupling_eV": 2.13, "valence_top_at": "zone-boundary point k = (0.5, 0, −0.5)", "conduction_bottom_at": "zone-boundary point k = (0, 0, 0.5)", "valence_spin_splitting_meV": 0, "valence_spin_splitting_coefficient_α_eV_Å": 0, "conduction_spin_splitting_meV": 0, "conduction_spin_splitting_coefficient_α_eV_Å": 0}, "ground_state": {"method": "r²SCAN", "program": "dft", "energy_above_hull_meV_per_atom": 95, "magnetic_order": "none"}, "notes_on_the_results": {"notes": ["Without the coupling, neither edge is a threefold level that lies clear of the other bands, so no split-off energy is given.", "The remaining notes are on the crystal's structure and ground state.", "The ground state's band edges weren't searched for again with spin–orbit coupling, so its gap with that may be too wide.", "Without spin–orbit coupling, a wide gap in r²SCAN of an oxide of Bi is typically within about 10% of the measured edge of absorption."]}, "run_times": {"this_property": ["r²SCAN+SOC single point with band energies (40 atoms, 18 k-points, with a search for the band edges over many further k-points): 52 s on 16 vCPUs (Intel Xeon)."]}}